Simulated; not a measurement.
{"material": "amorphous SiO₂/largely crystalline HfO₂ with an oxide layer of 75% Ti and 25% Pr", "family": "dipole layers between amorphous silica and largely crystalline hafnia", "design": {"dopant": "Ti", "codopant": "Pr", "share": 25}, "added_cations_1e14_per_cm2": {"Pr": 1.81, "Ti": 5.44}, "method": "Learned potentials made this structure. NEP89 quenched the two films, and PET-MAD relaxed them, and then, with every mass set to 25 u, melted the middle of the stack at 5000 K, held it at 3200 K for 4.5 ps, cooled it to 1400 K in 9 ps and then to 100 K, and relaxed it. r²SCAN in our DFT code at 500 eV (PAW, Γ point, dipole correction) then relaxed it for up to 12 steps, towards 0.12 eV/Å. Atoms tagged 0 stayed where the potentials put them, and those tagged 2 moved as one body. The undoped stacks' and crystalline oxides' values were calculated beforehand in our DFT code, with the same PAW files. A threshold shift is the vacuum step of a blank, which is the same stack with a layer of HfO₂, less this stack's. The learned potential is poor for open 4f shells, so it melted La in place of Pr, and only the DFT relaxation tells the two apart. There Pr is trivalent, with its 4f electrons held in the core, so their levels are left out of the gap.", "check_against_measurements": "This method missed its check: for six elements, differences between mean shifts were 0.32 V off, where 0.25 was allowed and predicting no change gives 0.44. That supports a large change's direction, and not its size. The other quantities are unchecked. No measured shift was compared for Pr. Measured with Ti alone, in other stacks: about +0.25 V for 1 nm of its oxide (Maeng et al., Applied Physics Letters 96, 082905, 2010).", "limits": "There is no silicon channel, gate metal or fixed charge, and the layer was put at the interface by hand. The potentials have no explicit long-range electrostatics. PET-MAD's energies favour large dipoles more than r²SCAN's do, so it probably exaggerates differences between layers. The slab's free faces can set its gap. The melt's height is fixed by an assumed volume for each oxide, which the added thickness mostly repeats.", "note": "This is one small glass. Its step scatters from glass to glass by 0.6 to 1.2 V, depending on the layer, so only the mean of many is a prediction. A state's shares are as our DFT code divides it among the atoms, and another division would give other shares.", "caution": "Some of these results are doubtful; see the notes after them.", "zero_of_the_shifts": "The blank only adds HfO₂ to HfO₂, which should shift nothing, yet its vacuum step lies 0.26 ± 0.05 V from that of the stack with no layer, for an unknown cause. So the zero of these shifts is unsure by about that much, and those from the blank were mostly more negative than the measured ones. This layer's mean shift is negative from the blank and positive from the stack with no layer, so the calculation doesn't show which way it moves a threshold.", "threshold_shift_of_all_cells_V": {"mean": -0.144, "standard_error": 0.068, "cells": 127, "mean_from_the_stack_with_no_layer": 0.122}, "r2SCAN": {"vacuum_step_hafnia_less_silica_eV": -0.767, "slab_gap_eV": 3.146, "highest_filled_state_shares": {"O": 0.95, "Si": 0.0, "Hf": 0.05, "Ti": 0.01, "Pr": 0.0}, "lowest_empty_state_shares": {"O": 0.19, "Si": 0.01, "Hf": 0.02, "Ti": 0.78, "Pr": 0.0}, "threshold_shift_V": -0.893, "largest_force_left_eV_per_angstrom": 0.087, "dopants": {"Pr": {"effective_coordination_number": 4.99, "oxygen_bond_angstrom": 2.364, "share_of_its_oxygens_on_Si": 0.18, "share_of_its_oxygens_on_Hf": 0.64}, "Ti": {"effective_coordination_number": 4.38, "oxygen_bond_angstrom": 1.876, "share_of_its_oxygens_on_Si": 0.19, "share_of_its_oxygens_on_Hf": 0.73}}, "Si_O_Si_bridges": 44, "oxygens_on_one_Si": 8, "O_O_bonds": 0}, "structure_from_the_learned_potentials": {"cell_angstrom": [10.5, 10.5, 29.0], "elements": "O O O O O O Si O O O O Si O Si O O O O O O Si Si O O O Si O O Si Si O O Si O O O Si Si O O O Si O Si O Si O O O O O Si Si Si O O Si Si O Si O Si O Si O O O Si O O O Si O Hf Hf O O Hf O Hf Hf O O Hf O O Hf O O O O O Hf Hf Hf O O O O O O Hf O Hf O O O Hf O Hf O Hf Hf Hf O O Hf O O O O O O Hf O O O O O O O O Hf O O O Hf Hf O O Hf Hf O O Ti O O O O O O O Ti Ti O O Pr O O O O Pr Ti Ti O O Ti", "tags": "01110010100100101010101110010100001011001011010001100111001001001101110112221122112222222111111122212222122211122111112121111222112112212122211111111111111111111111111", "positions_angstrom": [[5.513, 0.102, 5.521], [9.663, 0.736, 9.883], [0.191, 6.519, 12.633], [6.544, 6.862, 10.002], [1.048, 9.253, 6.284], [4.401, 6.578, 8.409], [4.323, 3.437, 9.624], [0.268, 1.223, 5.48], [6.277, 1.34, 13.461], [9.171, 1.807, 7.466], [7.974, 6.078, 5.352], [7.859, 1.941, 13.533], [6.774, 4.021, 6.33], [9.333, 6.546, 8.093], [8.568, 1.75, 12.095], [2.059, 8.61, 8.598], [8.964, 9.672, 11.845], [5.366, 3.629, 8.412], [9.166, 6.61, 9.709], [2.837, 3.448, 8.971], [5.286, 7.565, 9.311], [8.251, 4.642, 6.13], [4.397, 4.576, 10.779], [8.023, 7.263, 12.12], [3.693, 1.834, 15.42], [6.03, 10.327, 8.535], [4.247, 4.987, 6.367], [5.901, 0.025, 10.147], [10.263, 1.562, 8.618], [2.714, 8.732, 10.063], [8.074, 7.434, 7.539], [4.642, 2.486, 6.112], [9.298, 1.867, 5.846], [9.106, 3.44, 5.408], [0.551, 0.699, 12.26], [2.879, 0.58, 6.02], [5.546, 10.363, 13.45], [1.381, 6.433, 11.541], [4.71, 0.629, 7.994], [7.489, 8.835, 5.425], [4.483, 2.074, 10.488], [4.408, 0.924, 6.404], [1.695, 7.985, 11.08], [4.43, 0.505, 10.757], [7.22, 0.104, 7.481], [3.326, 4.392, 12.021], [5.75, 8.758, 8.298], [9.016, 5.047, 7.519], [2.831, 7.26, 6.464], [2.105, 3.415, 11.452], [3.03, 10.321, 10.275], [1.318, 0.357, 6.4], [1.547, 7.996, 7.191], [1.54, 3.809, 9.952], [2.701, 5.855, 12.31], [1.178, 5.418, 10.214], [7.268, 7.373, 6.105], [4.265, 6.544, 6.787], [6.593, 9.272, 12.948], [5.257, 3.793, 6.799], [1.049, 0.831, 7.937], [7.911, 6.398, 10.723], [5.643, 7.14, 6.145], [7.098, 10.354, 5.869], [7.293, 3.466, 13.796], [4.192, 8.102, 10.372], [0.276, 7.023, 7.473], [9.636, 0.63, 11.522], [5.609, 1.124, 18.439], [0.306, 2.975, 9.321], [8.124, 0.929, 5.208], [8.107, 8.733, 12.803], [0.281, 4.84, 17.77], [0.515, 1.907, 23.362], [0.516, 7.162, 23.36], [5.768, 3.06, 23.783], [5.158, 3.838, 19.616], [4.074, 0.067, 19.462], [9.27, 8.312, 23.784], [9.267, 9.747, 22.256], [0.644, 0.667, 19.613], [9.427, 10.053, 19.85], [2.261, 8.31, 23.786], [7.515, 7.164, 23.365], [7.515, 0.658, 21.775], [4.015, 0.658, 21.773], [2.266, 4.496, 22.263], [5.766, 8.311, 23.792], [9.266, 5.87, 23.733], [8.049, 5.506, 17.818], [6.534, 9.817, 16.987], [7.942, 8.264, 18.444], [2.128, 5.74, 16.925], [7.857, 8.406, 16.247], [7.378, 10.323, 18.843], [9.778, 7.3, 19.832], [7.519, 3.384, 21.968], [4.016, 5.909, 21.778], [0.519, 5.901, 21.78], [3.411, 6.491, 15.596], [0.517, 3.375, 21.971], [4.015, 7.16, 23.364], [5.763, 0.62, 23.73], [2.265, 9.745, 22.255], [3.514, 0.211, 17.377], [0.516, 8.625, 21.962], [2.269, 5.868, 23.734], [5.767, 4.5, 22.259], [0.899, 1.235, 15.631], [10.204, 8.522, 18.217], [3.962, 8.643, 18.941], [5.765, 9.748, 22.261], [9.27, 4.498, 22.262], [7.902, 6.485, 19.598], [5.975, 6.688, 19.807], [8.243, 1.556, 18.259], [9.527, 1.44, 16.571], [5.895, 9.86, 20.186], [2.264, 3.057, 23.791], [6.255, 7.257, 16.137], [4.016, 3.383, 21.974], [9.11, 9.954, 16.946], [0.428, 1.998, 18.086], [4.113, 6.964, 19.772], [2.863, 1.962, 19.181], [9.265, 0.617, 23.728], [4.017, 8.632, 21.975], [0.515, 0.651, 21.777], [2.188, 4.658, 20.164], [9.158, 4.79, 20.137], [7.515, 5.91, 21.78], [1.026, 8.486, 14.469], [2.249, 1.774, 17.043], [9.266, 3.059, 23.788], [5.764, 5.869, 23.733], [8.915, 3.441, 16.364], [7.516, 1.914, 23.358], [0.419, 5.638, 19.642], [7.515, 8.632, 21.974], [2.264, 0.615, 23.727], [4.015, 1.91, 23.359], [5.167, 2.97, 14.69], [2.223, 10.085, 20.261], [6.241, 1.921, 16.076], [5.168, 0.501, 16.543], [9.609, 7.375, 16.565], [2.751, 3.733, 17.249], [0.994, 9.972, 18.088], [3.998, 3.73, 13.294], [0.685, 5.725, 15.434], [8.696, 8.467, 14.291], [3.69, 5.694, 18.347], [9.422, 5.154, 16.518], [10.445, 7.111, 14.413], [7.857, 4.962, 11.448], [4.879, 10.013, 14.844], [1.879, 0.032, 13.891], [8.726, 5.752, 14.633], [8.69, 1.25, 14.691], [1.343, 7.063, 18.346], [4.35, 0.118, 12.359], [6.83, 3.33, 17.93], [5.151, 6.152, 15.342], [3.473, 3.784, 19.093], [5.432, 4.447, 15.999], [5.958, 5.908, 13.664], [7.585, 5.27, 13.294]]}, "structure_after_r2SCAN": {"cell_angstrom": [10.5, 10.5, 29.0], "elements": "O O O O O O Si O O O O Si O Si O O O O O O Si Si O O O Si O O Si Si O O Si O O O Si Si O O O Si O Si O Si O O O O O Si Si Si O O Si Si O Si O Si O Si O O O Si O O O Si O Hf Hf O O Hf O Hf Hf O O Hf O O Hf O O O O O Hf Hf Hf O O O O O O Hf O Hf O O O Hf O Hf O Hf Hf Hf O O Hf O O O O O O Hf O O O O O O O O Hf O O O Hf Hf O O Hf Hf O O Ti O O O O O O O Ti Ti O O Pr O O O O Pr Ti Ti O O Ti", "tags": "01110010100100101010101110010100001011001011010001100111001001001101110112221122112222222111111122212222122211122111112121111222112112212122211111111111111111111111111", "positions_angstrom": [[5.513, 0.102, 5.521], [9.699, 0.665, 9.826], [0.183, 6.522, 12.551], [6.553, 6.813, 9.969], [1.048, 9.253, 6.284], [4.401, 6.578, 8.409], [4.322, 3.444, 9.622], [0.268, 1.223, 5.48], [6.431, 1.285, 13.331], [9.171, 1.807, 7.466], [7.974, 6.078, 5.352], [8.008, 1.889, 13.447], [6.774, 4.021, 6.33], [9.333, 6.546, 8.093], [8.733, 1.703, 12.022], [2.059, 8.61, 8.598], [9.032, 9.595, 11.737], [5.366, 3.629, 8.412], [9.19, 6.618, 9.696], [2.837, 3.448, 8.971], [5.299, 7.554, 9.309], [8.251, 4.642, 6.13], [4.403, 4.592, 10.761], [8.059, 7.195, 12.069], [3.934, 1.81, 15.265], [6.03, 10.327, 8.535], [4.247, 4.987, 6.367], [5.924, 0.044, 10.138], [10.263, 1.562, 8.618], [2.737, 8.731, 10.051], [8.074, 7.434, 7.539], [4.642, 2.486, 6.112], [9.298, 1.867, 5.846], [9.106, 3.44, 5.408], [0.678, 0.566, 12.143], [2.879, 0.58, 6.02], [5.67, 10.329, 13.365], [1.397, 6.434, 11.498], [4.71, 0.629, 7.994], [7.489, 8.835, 5.425], [4.486, 2.084, 10.491], [4.408, 0.924, 6.404], [1.72, 7.985, 11.056], [4.453, 0.515, 10.74], [7.22, 0.104, 7.481], [3.343, 4.415, 12.011], [5.75, 8.758, 8.298], [9.016, 5.047, 7.519], [2.831, 7.26, 6.464], [2.12, 3.434, 11.452], [3.06, 10.319, 10.265], [1.318, 0.357, 6.4], [1.547, 7.996, 7.191], [1.544, 3.804, 9.951], [2.706, 5.872, 12.29], [1.198, 5.418, 10.178], [7.268, 7.373, 6.105], [4.265, 6.544, 6.787], [6.658, 9.211, 12.802], [5.257, 3.793, 6.799], [1.049, 0.831, 7.937], [7.926, 6.342, 10.676], [5.643, 7.14, 6.145], [7.098, 10.354, 5.869], [7.458, 3.418, 13.699], [4.218, 8.103, 10.374], [0.276, 7.023, 7.473], [9.746, 0.539, 11.455], [5.893, 1.178, 18.274], [0.304, 2.963, 9.335], [8.124, 0.929, 5.208], [8.178, 8.676, 12.711], [0.545, 4.884, 17.628], [0.85, 1.995, 23.19], [0.851, 7.25, 23.188], [6.103, 3.148, 23.612], [5.452, 3.894, 19.373], [4.38, 0.117, 19.319], [9.604, 8.399, 23.613], [9.602, 9.835, 22.084], [0.933, 0.718, 19.445], [9.726, 10.095, 19.698], [2.596, 8.397, 23.614], [7.85, 7.251, 23.193], [7.85, 0.745, 21.604], [4.35, 0.745, 21.601], [2.601, 4.584, 22.091], [6.101, 8.399, 23.621], [9.601, 5.957, 23.562], [8.288, 5.499, 17.675], [6.809, 9.859, 16.849], [8.209, 8.289, 18.309], [2.368, 5.762, 16.733], [8.055, 8.4, 16.157], [7.688, 10.367, 18.695], [10.065, 7.346, 19.656], [7.854, 3.472, 21.797], [4.351, 5.997, 21.606], [0.854, 5.988, 21.609], [3.61, 6.518, 15.379], [0.852, 3.462, 21.799], [4.35, 7.248, 23.193], [6.098, 0.707, 23.558], [2.6, 9.832, 22.083], [3.782, 0.242, 17.265], [0.851, 8.712, 21.79], [2.604, 5.955, 23.563], [6.102, 4.588, 22.087], [1.153, 1.234, 15.48], [10.49, 8.564, 18.043], [4.289, 8.683, 18.822], [6.1, 9.836, 22.089], [9.604, 4.586, 22.09], [8.19, 6.506, 19.442], [6.253, 6.679, 19.646], [8.532, 1.586, 18.095], [9.792, 1.434, 16.42], [6.215, 9.935, 20.025], [2.599, 3.144, 23.619], [6.452, 7.268, 16.045], [4.351, 3.47, 21.802], [9.366, 9.953, 16.807], [0.702, 2.037, 17.915], [4.394, 6.972, 19.583], [3.155, 2.045, 18.987], [9.6, 0.705, 23.557], [4.352, 8.719, 21.804], [0.85, 0.738, 21.605], [2.545, 4.784, 19.98], [9.488, 4.843, 19.979], [7.85, 5.998, 21.609], [1.19, 8.484, 14.35], [2.518, 1.795, 16.883], [9.601, 3.147, 23.616], [6.099, 5.957, 23.561], [9.181, 3.432, 16.205], [7.851, 2.001, 23.186], [0.729, 5.715, 19.48], [7.85, 8.719, 21.802], [2.599, 0.702, 23.555], [4.35, 1.997, 23.187], [5.36, 3.006, 14.548], [2.53, 10.17, 20.087], [6.464, 1.943, 15.899], [5.419, 0.519, 16.417], [9.843, 7.383, 16.403], [2.988, 3.772, 17.028], [1.27, 10.022, 17.921], [4.056, 3.771, 13.271], [0.884, 5.727, 15.27], [8.799, 8.458, 14.186], [3.986, 5.758, 18.085], [9.666, 5.15, 16.387], [10.586, 7.132, 14.344], [7.933, 4.894, 11.36], [5.067, 9.956, 14.776], [2.084, 0.007, 13.778], [8.871, 5.728, 14.561], [8.846, 1.2, 14.599], [1.626, 7.111, 18.147], [4.412, 0.115, 12.342], [7.091, 3.337, 17.707], [5.351, 6.15, 15.261], [3.768, 3.857, 18.866], [5.632, 4.438, 15.904], [6.111, 5.834, 13.579], [7.75, 5.236, 13.217]]}, "notes_on_the_results": {"known_limit": "Where our DFT code holds a lanthanide's 4f shell in the core, it uses pslibrary's PAW files with an added f projector. That projector was set by agreement with VASP, so a repeat in VASP isn't wholly independent. "}, "run_times": ["melt and quench of 2 cells with the learned potential PET-MAD, 64 runs (167 atoms): 2,218 to 6,392 s each on 4 vCPUs (AMD EPYC, Intel Xeon).", "r²SCAN relaxation in our DFT code, 128 runs (167 atoms): 130 to 1,013 s each on 16 vCPUs (AMD EPYC, Intel Xeon).", "HSE06 single point in our DFT code, 4 runs (167 atoms): 500 to 757 s each on 16 vCPUs (AMD EPYC)."]}